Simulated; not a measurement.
{"formula": "CaAg2Ga", "space_group": "R-3m", "property": "orbital make-up of the electronic states", "method": {"name": "r²SCAN, with Löwdin's projections of the states", "program": "our DFT code", "known_error": "In our tests on 61 crystals, our DFT code and VASP agreed within 0.05 eV on a centre and 1 point on a share nine times in ten, but another choice of orbitals often changes a share by 10 to 60% of itself, and typically moves a centre by 0.1 eV, or by 0.3 for an early metal's d and 0.7 for a metal's p."}, "notes": ["Our DFT code projects the states on free atoms' orbitals, made orthogonal by Löwdin's method, and our own script averages over energy, so counts and shares are approximate.", "A shell's centre is the mean energy of the middle 80% of its filled states, over all its element's atoms, and its marks are the means around their 10% and 90% points. Its count includes its share of the bonds, so a formally empty shell has one too.", "Energies are from the Fermi level, and states are counted down to −12 eV, or −17 for Ga 4s and Ga 4p. A shell may have gaps between its marks, so its centre is a mean and needn't be a level. Weight in a distant band can pull a mark far out, and the centre too.", "Densities of states are of both spins, and are converged to about 5%, except beside narrow peaks and in dips. Those at the Fermi level are averaged over about 0.1 eV, so beside a steep edge they take in its tail.", "The rest of the states lies in shells that aren't named, such as most elements' outer s, or in no orbital, as between the atoms. Most metals' empty p shells aren't projected on, so their neighbours' counts and shares take in part of that weight.", "The empty d shell of Ca is projected on for the shares, and not for the counts.", "The d shell of Ca is wide enough to take in part of the neighbours' states, so its weight at the Fermi level can be too high."], "values": {"filled_shells": {"Ag 4d": {"electrons_per_atom": 9.8, "centre_eV": -5.28, "lower_mark_eV": -6.1, "upper_mark_eV": -4.4}, "Ga 4s": {"electrons_per_atom": 1.5, "centre_eV": -6.46, "lower_mark_eV": -8.3, "upper_mark_eV": -1.8}, "Ga 4p": {"electrons_per_atom": 3.1, "centre_eV": -2.35, "lower_mark_eV": -6.0, "upper_mark_eV": -0.3}}, "states_at_the_fermi_level_per_eV_per_atom": 0.37, "mean_states_per_eV_per_atom_in_ranges_from_the_fermi_level": {"−1.5 to 0 eV": 0.39, "−0.3 to 0 eV": 0.37, "0 to 0.3 eV": 0.38, "0 to 1.5 eV": 0.4}, "shares_at_the_fermi_level_percent": {"Ga 4p": 47, "Ca 3d": 21, "Ag 4d": 8, "Ga 4s": 3, "the rest": 21}, "states_at_the_fermi_level_per_eV_per_atom_of_its_element": {"Ca 3d": 0.32, "Ag 4d": 0.057, "Ga 4s": 0.047, "Ga 4p": 0.7}}, "structure": {"cell": {"a": 4.553, "c": 14.558}, "sites": [["Ca", "3a", 0, 0, 0], ["Ag", "6c", 0, 0, 0.2076], ["Ga", "3b", 0, 0, 0.5]], "relaxed_in": "r²SCAN", "starting_structure": "a calculated one from the Alexandria database"}, "ground_state": {"method": "r²SCAN", "program": "our DFT code", "energy_above_hull_meV_per_atom": 102, "magnetic_order": "none"}, "notes_on_the_results": {"notes": ["Within 1.5 eV of the Fermi level the density of states, per eV and atom and averaged over about 0.1 eV, is highest (0.56) at the upper end of that range. Within 1.5 eV of the Fermi level it is lowest (0.27) at +0.55 eV.", "The remaining notes are on the crystal's structure and ground state.", "Another structure of this formula, one from Alexandria in space group Pnma, lies 81 meV per atom below the crystal."]}, "run_times": {"this_property": ["Our DFT code, r²SCAN single point with density of states, 2 runs (4 atoms, 9×9×9 k-mesh, 17×17×17 k-mesh for the density of states): 59 s each on 4 vCPUs (Intel Xeon).", "Of these, the runs added for the analysis of the shells (methods run: r²SCAN) used 3.9 vCPU-minutes.", "Of these, the runs added for the analysis of the Fermi level (methods run: r²SCAN) used 3.9 vCPU-minutes.", "A calculation may also rest on runs that weren't added for it."]}}